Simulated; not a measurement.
{"step": "H in the O vacancy + H on a nearby anion → the vacancy + H₂, in a cell of charge +2", "site": "a vacancy of O", "place": "5.2 Å into the amorphous Al₂O₃ from interface 1, amorphous In₃GaZn₂O₈ under amorphous Al₂O₃", "stack": "amorphous Al₂O₃ on amorphous In₃GaZn₂O₈", "series": ["the reactions of one O vacancy (at O79, a vacancy of O) in a stack of amorphous Al₂O₃ on amorphous In₃GaZn₂O₈, by the reagent", "the step H in the O vacancy + H on a nearby anion → the vacancy + H₂, in a cell of charge +2, at the O vacancy of amorphous Al₂O₃ in a stack of amorphous Al₂O₃ on amorphous In₃GaZn₂O₈, by its depth at interface 1, amorphous In₃GaZn₂O₈ under amorphous Al₂O₃", "H in the O vacancy + H on a nearby anion → the vacancy + H₂, in a cell of charge +2, at the vacancy that O79 leaves in a stack of amorphous Al₂O₃ on amorphous InGa₃Zn₂O₈, and in stacks made from the same glass, by the channel's share of In among In and Ga"], "model": "The clean cell has 270 atoms and is 11.0 × 11.0 Å in the plane. It repeats 15 Å of amorphous In₃GaZn₂O₈ and 12 Å of amorphous Al₂O₃, with no vacuum. The periodic stack has 15 Å of amorphous In₃GaZn₂O₈ and 12 Å of amorphous Al₂O₃, with two abrupt interfaces and no hydrogen. Both glasses were melted and quenched together, with walls to keep their cations from mixing, on the learned potential NEP89, and then annealed on the learned potential PET-MAD, while a restraint kept the layers from polarising along the normal. This one was chosen from 8 that r²SCAN relaxed, by their energies, gaps, built-in fields and odd coordinations. It was quenched as InGaZnO₄, and In then replaced half of the Ga, evenly in depth and on the sites with more neighbours. r²SCAN aged it by keeping whichever of 882 local disturbances lowered it, and relaxed its atoms and its period at a fixed area. The glass rearranged on that replacement, with atoms moving by up to 2.1 Å, so a site may have other neighbours than in the InGaZnO₄ stack. It is one model of many possible local structures.", "method": "Plane-wave PAW DFT in our DFT code, with waves that fade out about a cutoff of 510 eV and end at 561, the one k-point (¼, ¼, ¼) and 0.01 eV of Gaussian smearing. A model of springs sketched routes for this step, with its possible partners and the sides from which they meet. A learned potential followed those, and proposed 2 routes. The meta-GGA r²SCAN took a single point at each one's top, and relaxed the ends of each, with all atoms free in a fixed lattice. It ran a climbing-image nudged elastic band of five inner images on 1 of them. That path dipped under an end, so it was run again from the dip. The screened hybrid HSE06 then relaxed that route's ends and band again. The values in the double range-separated hybrid HISS are single points on HSE06's structures. A charge's periodic images are removed by this study's own solution of Komsa and Pasquarello's model for layered dielectrics. A band edge is the bulk's in the same functional, lined up by the potential in its layer. Every functional's start, top and end were solved with a search for lower electronic states. This is one step at one site of one model, and another mechanism can be lower. The energies have no vibrations, tunnelling or temperature.", "known_errors": "Against 10 measured activation energies of H₂'s reaction with dangling bonds and of the H's loss, with zero-point terms, HSE06 was 0.35 eV off on average (16% of their size). That missed our marks, but beat predicting no change between like cases. The others' mean misses were: HISS 0.36 eV (17%), r²SCAN 0.39 eV (18%). At the Si and Ge of a channel, its barriers counted from H₂ in the gas were on average 0.33 eV too low (21%), and its energies to free an H atom 0.48 eV too high (18%). Some of the measured barriers count from H₂ dissolved in the oxide, which could move that first error by 0.1 eV (6%) either way. Those are all in Si, SiGe, SiC or SiO₂, and no other material's, passivant's or step's energy was checked. In 162 cases drawn at random, a wider search from another seed found a top over 0.1 eV lower in r²SCAN for 11, by up to 1.05 eV (65% of its barrier). In 124 cases, VASP's r²SCAN barrier on the same structures differed by 0.01 eV on average (0.9%).", "notes": ["In HSE06 the program warned that an end may lie above its minimum, which would make the barrier from it too low.", "In HSE06 and r²SCAN an atom over 5 Å away moves by over 0.4 Å between the ends, so the energies may include a change in the stack itself.", "In HSE06 the path dips at least 0.15 eV under its start on that side of the top, so the barrier from that dip is higher.", "The two paths differ in whether Al151–O233 and O73–Al151 change, so some of the functionals' spread may come from that."], "conventions": "The reaction energy is the end's less the start's. Each is this route's own local minimum, with the reactants or the products side by side, and their lowest form can lie well under it. Atoms keep their numbers in the clean stack, but for added ones and the site's own H, which follow those, and z runs across the layers. Each near atom is given in one periodic image, so a bond may cross the cell's edge. An IAO charge is an atom's charge in our DFT code's intrinsic atomic orbitals. This thin cell's gap is wider than the bulk's, so it can hold a carrier on atoms that it would leave in a thick layer.", "bonds_in_HSE06": {"broken": ["O98–H272", "O105–Al153", "O115–Al182", "O134–Al171", "Al151–O233", "Al154–H271", "Al156–H271", "Al172–O221", "Al174–O236", "Al192–O216"], "formed": ["In40–O105", "O62–Al154", "O73–Al151", "O98–Al174", "O98–Al192", "Al150–O236", "Al179–O216", "H271–H272"]}, "barrier_eV": {"HSE06": 2.11, "HISS": 2.04}, "reverse_barrier_eV": {"HSE06": 1.1, "HISS": 1.26, "r²SCAN": 1.13}, "reaction_energy_eV": {"HSE06": 1.01, "HISS": 0.79}, "agreement_of_the_functionals": {"all_give_the_reaction_energy_one_sign": true}, "paths": {"HSE06": {"distance_along_it_angstrom": [0.0, 1.35, 2.95, 4.68, 5.93, 7.43, 8.49], "uncorrected_energy_eV": [0.0, -0.15, 0.39, 2.05, 1.06, 0.9, 0.92], "lengths_angstrom": {"In40–O105": [3.18, 2.77, 2.29, 2.27, 2.27, 2.27, 2.28], "O62–Al154": [2.87, 2.91, 2.91, 2.23, 2.03, 2.03, 2.04], "O73–Al151": [3.08, 1.92, 1.92, 1.93, 1.93, 1.93, 1.93], "O98–Al174": [2.42, 2.16, 1.95, 1.98, 1.86, 1.85, 1.83], "O98–Al192": [2.77, 2.91, 2.45, 1.95, 1.9, 1.92, 1.95], "O98–H272": [0.97, 0.97, 0.97, 1.2, 2.21, 3.0, 3.09], "O105–Al153": [2.02, 2.49, 3.07, 3.11, 3.08, 3.09, 3.16], "O115–Al182": [2.08, 2.06, 2.62, 2.58, 2.63, 2.66, 2.74], "O134–Al171": [2.26, 2.24, 2.05, 2.02, 2.04, 2.07, 2.76], "Al150–O236": [2.52, 2.52, 2.19, 2.16, 2.14, 2.12, 2.1], "Al151–O233": [2.0, 2.89, 2.8, 2.81, 2.8, 2.8, 2.8], "Al154–H271": [1.73, 1.72, 1.69, 1.74, 2.03, 2.4, 2.49], "Al156–H271": [1.85, 1.82, 1.92, 2.71, 2.75, 2.18, 2.16], "Al161–H271": [2.6, 2.64, 2.61, 2.56, 2.62, 2.86, 2.89], "Al172–O221": [2.14, 2.14, 2.28, 2.37, 2.35, 2.33, 2.52], "Al174–O236": [1.95, 2.04, 2.67, 2.8, 3.0, 3.01, 3.05], "Al174–H271": [2.91, 2.87, 2.67, 2.58, 2.95, 3.16, 3.17], "Al179–O216": [2.62, 2.64, 1.84, 1.78, 1.78, 1.77, 1.87], "Al192–O216": [1.86, 1.85, 2.43, 3.02, 3.08, 3.08, 2.96], "H271–H272": [2.93, 2.98, 2.9, 1.05, 0.76, 0.76, 0.76]}}, "r²SCAN": {"distance_along_it_angstrom": [0.0, 1.07, 2.24, 3.82, 5.14, 6.39, 7.55], "uncorrected_energy_eV": [0.0, 0.23, 0.75, 2.31, 1.35, 1.2, 1.19], "lengths_angstrom": {"In40–O105": [3.17, 2.77, 2.39, 2.37, 2.37, 2.36, 2.35], "O62–Al154": [2.88, 2.95, 2.94, 2.53, 2.06, 2.03, 2.05], "O98–Al174": [2.48, 1.94, 1.96, 1.97, 1.86, 1.85, 1.83], "O98–Al192": [2.75, 2.87, 2.34, 1.98, 1.93, 1.94, 1.98], "O98–H272": [0.97, 0.97, 0.98, 1.24, 2.22, 2.77, 3.2], "O105–Al153": [2.02, 2.4, 2.86, 2.88, 2.86, 2.87, 2.97], "O115–Al182": [2.06, 2.31, 2.61, 2.61, 2.65, 2.64, 2.73], "O134–Al171": [2.22, 2.3, 2.05, 2.03, 2.07, 2.07, 2.74], "Al150–O236": [2.54, 2.23, 2.17, 2.14, 2.16, 2.16, 2.14], "Al154–H271": [1.73, 1.72, 1.68, 1.71, 2.08, 2.36, 2.49], "Al156–H271": [1.85, 1.87, 2.04, 2.89, 2.8, 2.33, 2.16], "Al161–H271": [2.59, 2.65, 2.56, 2.51, 2.58, 2.77, 2.95], "Al172–O221": [2.15, 2.21, 2.34, 2.4, 2.37, 2.35, 2.53], "Al174–O236": [1.94, 2.6, 2.78, 2.9, 3.04, 3.03, 3.08], "Al174–H271": [2.93, 2.67, 2.62, 2.55, 2.94, 3.13, 3.18], "Al179–O216": [2.6, 2.36, 1.83, 1.79, 1.78, 1.78, 1.88], "Al192–O216": [1.86, 1.88, 2.56, 2.98, 3.05, 3.06, 2.95], "H271–H272": [2.95, 2.95, 2.83, 1.03, 0.76, 0.75, 0.76]}}}, "hydrogen's_vibrations_in_r²SCAN": {"moving_atoms_with_all_others_held": ["H271", "H272"], "harmonic_modes_per_cm": {"start": [686, 937, 1038, 1130, 1446, 3572], "top": ["907i", 599, 1218, 1418, 1578, 1836], "end": [264, 402, 566, 697, 930, 4101]}, "zero_point_energy_to_add_eV": {"barrier": {"H": -0.134, "D": -0.095}, "reverse_barrier": {"H": -0.019, "D": -0.014}, "reaction_energy": {"H": -0.114, "D": -0.081}}}, "rates": {"about": "Estimates as (kT/h) exp(−barrier/kT), with any zero-point term above, and with no entropy or tunnelling. They are for atoms that already lie as at that end, so the supply of a reactant isn't in them. A barrier under 0.15 eV has none, nor has a path with no top between its ends, or an end that is held or that lies over a dip. The isotope ratio is from the harmonic partition functions of the modes above. An error of 0.1 eV is a factor of 18 at 125 °C, and of 6 at 400 °C.", "forward at 125 °C": {"rate_over_that_with_D_for_every_moving_H": 3.4}, "forward at 400 °C": {"rate_over_that_with_D_for_every_moving_H": 2.3}, "reverse at 125 °C": {"log10_per_second": {"HSE06": -0.8, "HISS": -2.8, "r²SCAN": -1.1}, "spread_in_decades": 2.0, "rate_over_that_with_D_for_every_moving_H": 1.9}, "reverse at 400 °C": {"log10_per_second": {"HSE06": 5.1, "HISS": 3.9, "r²SCAN": 4.8}, "spread_in_decades": 1.2, "rate_over_that_with_D_for_every_moving_H": 1.9}}, "electrons_in_HSE06": {"gap of amorphous In₃GaZn₂O₈, eV": 2.26, "start": {"iao_charges": {"H271": -0.25, "H272": 0.4, "Al154": 1.22, "Al156": 1.24, "Al161": 1.36, "Al174": 1.34, "O98": -0.75}}, "top": {"iao_charges": {"H271": -0.21, "H272": 0.28, "Al154": 1.24, "Al156": 1.32, "Al161": 1.37, "Al174": 1.38, "O98": -0.83}}, "end": {"iao_charges": {"H271": 0.13, "H272": -0.02, "Al154": 1.32, "Al156": 1.3, "Al161": 1.36, "Al174": 1.36, "O98": -0.89}}}, "ends_in_HSE06": {"start": [{"atom": "H271", "bonds_angstrom": {"Al154": 1.731, "Al156": 1.848}, "bond_angles_degrees": [107.8]}, {"atom": "H272", "bonds_angstrom": {"O98": 0.967}}, {"atom": "Al154", "bonds_angstrom": {"H271": 1.731, "O205": 1.788, "O215": 1.809, "O210": 1.831, "O98": 1.931}}, {"atom": "Al156", "bonds_angstrom": {"O212": 1.789, "O239": 1.795, "H271": 1.848, "O196": 1.849, "O228": 1.86}}, {"atom": "Al161", "bonds_angstrom": {"O217": 1.787, "O71": 1.809, "O244": 1.812, "O255": 1.814}, "bond_angles_degrees": [96.3, 100.8, 102.4, 110.4, 110.9, 134.7]}, {"atom": "Al174", "bonds_angstrom": {"O196": 1.713, "O270": 1.783, "O217": 1.812, "O236": 1.947}, "bond_angles_degrees": [80.5, 90.8, 111.9, 118.4, 121.9, 126.8]}, {"atom": "O98", "bonds_angstrom": {"H272": 0.967, "Al157": 1.915, "Al154": 1.931}, "bond_angles_degrees": [102.4, 104.2, 145.7]}], "end": [{"atom": "H271", "bonds_angstrom": {"H272": 0.758}}, {"atom": "H272", "bonds_angstrom": {"H271": 0.758}}, {"atom": "Al154", "bonds_angstrom": {"O205": 1.755, "O215": 1.778, "O210": 1.816, "O98": 1.921, "O62": 2.044}}, {"atom": "Al156", "bonds_angstrom": {"O212": 1.737, "O239": 1.748, "O196": 1.771, "O228": 1.785}, "bond_angles_degrees": [89.7, 91.4, 101.9, 105.3, 107.9, 151.0]}, {"atom": "Al161", "bonds_angstrom": {"O71": 1.778, "O217": 1.787, "O244": 1.805, "O255": 1.813}, "bond_angles_degrees": [95.6, 99.3, 107.8, 110.0, 112.4, 131.2]}, {"atom": "Al174", "bonds_angstrom": {"O196": 1.743, "O270": 1.758, "O217": 1.791, "O98": 1.829}, "bond_angles_degrees": [91.2, 107.6, 110.4, 113.7, 114.6, 116.6]}, {"atom": "O98", "bonds_angstrom": {"Al174": 1.829, "Al154": 1.921, "Al192": 1.947, "Al157": 2.133}, "bond_angles_degrees": [76.8, 86.2, 86.7, 117.7, 142.8, 162.3]}]}, "near_atoms_in_HSE06_angstrom": {"start": {"H272": [-0.95, 0.81, -0.38], "H271": [1.1, -0.89, 0.87], "O98": [-0.03, 0.94, -0.65], "Al154": [0.68, -0.85, -0.81], "Al174": [0.65, 1.93, 1.45], "O217": [-0.69, 0.81, 1.92], "O215": [-0.89, -1.2, -1.65], "Al192": [-0.96, -0.02, -3.08], "O210": [2.3, -0.12, -1.24], "O196": [2.27, 1.38], "Al161": [-0.72, -0.79, 2.72], "Al156": [2.86, -0.35, 1.02], "Al157": [-0.06, 2.7, -1.39], "O62": [0.79, 0.17, -3.49], "O270": [0.3, 3.25, 0.31], "O205": [1.46, -2.43, -1.15], "O71": [-0.69, -2.5, 2.15], "O230": [-2.55, 2.3, -0.91], "O260": [-0.91, 2.08, -2.97], "Al182": [2.33, 0.82, -2.75], "Al151": [-1.81, 2.3, 2.39], "O115": [1.57, 2.69, -2.24], "O244": [0.52, -0.54, 4.02], "O228": [3.6, -1.88, 0.29], "Al171": [3.21, -1.73, -1.56], "O212": [3.19, -0.77, 2.73], "O255": [-2.39, -0.84, 3.43], "Al183": [1.36, -4.08, -0.6], "O236": [-0.11, 2.95, 2.92], "Al153": [-4.34, -0.16, -2.27], "O239": [4.42, 0.4, 0.56], "O134": [3.03, -0.86, -3.63], "Al189": [4.07, 2.06, 1.07], "Al179": [1.44, -1.18, -4.49], "O233": [-1.98, 3.97, 1.29], "Al150": [-0.19, 4.79, 1.21], "O216": [-1.16, -1.34, -4.37], "O73": [-1.63, 1.0, 5.18], "Al160": [-0.07, 0.39, 5.45], "Al176": [5.48, -1.01, 0.17], "O221": [-5.17, -2.84, -0.1], "Al172": [-5.35, -2.81, -2.24], "O105": [-5.26, 0.05, -4.06], "In40": [-5.12, -0.12, -7.23]}, "top, those over 0.1 Å from the start": {"H272": [0.0, 0.0, 0.0], "H271": [0.44, -0.84, 0.46], "Al154": [0.82, -1.08, -1.23], "Al174": [0.66, 1.68, 0.99], "O217": [-0.48, 0.82, 2.06], "Al192": [-0.86, 0.44, -2.4], "O210": [2.42, -0.21, -1.15], "O196": [2.32, 1.27, 1.12], "Al156": [3.06, -0.36, 0.93], "Al157": [-0.01, 2.91, -1.38], "O62": [0.79, 0.0, -3.18], "O205": [1.62, -2.58, -1.26], "O230": [-2.63, 2.36, -0.94], "O260": [-0.85, 2.21, -2.89], "Al182": [2.51, 0.59, -2.78], "Al151": [-1.62, 2.06, 2.96], "O115": [1.57, 2.93, -2.2], "Al171": [3.39, -1.78, -1.63], "O255": [-2.33, -0.86, 3.53], "Al183": [1.4, -4.18, -0.55], "O236": [-0.35, 3.31, 3.04], "Al153": [-4.13, -0.17, -2.1], "O239": [4.61, 0.38, 0.58], "O134": [3.15, -0.95, -3.46], "Al189": [4.18, 2.05, 1.06], "Al179": [0.78, -1.27, -4.54], "O233": [-2.0, 4.19, 1.18], "Al150": [-0.23, 4.69, 1.39], "O216": [-0.97, -1.61, -4.62], "O73": [-1.44, 1.3, 4.72], "Al176": [5.67, -1.04, 0.22], "O221": [-5.08, -2.84, 0.0], "Al172": [-5.22, -2.77, -2.36], "O105": [-5.6, 0.28, -4.8], "In40": [-5.18, -0.08, -7.0]}, "end, those over 0.1 Å from the start": {"H272": [1.21, -1.01, 1.37], "H271": [1.36, -1.6, 0.92], "O98": [0.12, 0.86, -0.83], "Al154": [0.81, -0.84, -1.39], "Al174": [0.61, 1.48, 0.82], "O217": [-0.49, 0.73, 2.02], "Al192": [-0.91, 0.47], "O210": [2.51, -0.21, -1.42], "O196": [2.29, 1.16, 1.11], "Al161": [-0.7, -0.85, 2.82], "Al156": [3.14, -0.39, 1.15], "Al157": [-0.01, 2.91, -1.41], "O62": [0.74, 0.06, -3.23], "O270": [0.25, 3.13, 0.35], "O205": [1.5, -2.4, -0.98], "O230": [-2.65, 2.37, -0.96], "O260": [-0.89, 2.24, -2.89], "Al182": [2.52, 0.61, -3.02], "Al151": [-1.6, 2.04, 2.93], "O115": [1.56, 3.05, -2.23], "O228": [3.65, -1.92, 0.37], "Al171": [3.36, -1.78, -1.42], "O212": [3.28, -0.79, 2.84], "O255": [-2.34, -0.88, 3.58], "O236": [-0.38, 3.31, 3.04], "Al153": [-4.16, -0.17, -2.13], "O239": [4.64, 0.36, 0.65], "O134": [2.91, -0.84, -3.97], "Al189": [4.19, 2.03, 1.08], "Al179": [0.97, -1.22, -4.6], "O233": [-2.03, 4.17, 1.17], "Al150": [-0.25, 4.61, 1.39], "O216": [-0.88, -1.49, -4.66], "O73": [-1.44, 1.29, 4.7], "Al176": [5.71, -1.05, 0.27], "O221": [-5.11, -2.84, 0.09], "Al172": [-5.3, -2.73, -2.42], "O105": [-5.62, 0.3, -4.88], "In40": [-5.11, -0.09, -7.07]}}, "run_times": ["r²SCAN relaxation in our DFT code (270 atoms): 64 s on 16 vCPUs (AMD EPYC).", "r²SCAN single point with a search for lower states in our DFT code, 4 runs (270 to 271 atoms): 129 to 332 s each on 16 vCPUs (AMD EPYC, Intel Xeon).", "sketches of the reaction's routes from a model of springs: 5 s on 2 vCPUs (AMD EPYC).", "searches for saddles and their ends with a learned potential, and not DFT (271 atoms): 62 s on one shared H100.", "r²SCAN single point in our DFT code, 2 runs (271 atoms): 65 to 66 s each on 16 vCPUs (AMD EPYC).", "r²SCAN relaxation of a reaction's end in our DFT code, 6 runs (271 atoms): 84 to 212 s each on 16 vCPUs (AMD EPYC, Intel Xeon).", "r²SCAN elastic band in our DFT code, 2 runs (271 atoms): 1,220 to 3,101 s each on 16 vCPUs (AMD EPYC, Intel Xeon).", "HSE06 relaxation in our DFT code (270 atoms): 32 s on one H200.", "HSE06 single point with a search for lower states in our DFT code (270 atoms): 598 s on 32 vCPUs (AMD EPYC).", "HSE06 relaxation of a reaction's end in our DFT code, 2 runs (271 atoms): 17 to 24 s each on one H200.", "HSE06 elastic band in our DFT code (271 atoms): 126 s on one H200.", "HSE06 single point with a search for lower states in our DFT code, 3 runs (271 atoms): 41 to 47 s each on one H200.", "HISS single point with a search for lower states in our DFT code, 3 runs (271 atoms): 50 to 54 s each on one H200.", "HISS single point with a search for lower states in our DFT code (270 atoms): 909 s on 32 vCPUs (Intel Xeon).", "r²SCAN displacements of hydrogen in our DFT code, 3 runs (271 atoms): 278 to 722 s each on 16 vCPUs (AMD EPYC, Intel Xeon)."]}